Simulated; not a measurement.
{"formula": "VCr2Mn3", "space_group": "P4/mmm", "property": "magnetic ground state among collinear orders", "method": {"name": "r²SCAN", "program": "dft", "known_error": "On metals of V to Ni other than oxides and halides in our tests, it told rightly whether a magnet has a net moment or is an antiferromagnet in 82 of 96, made strong magnets' net moments 14% too large on average, and gave moments to 13 of 22 that have no magnetic order. Its competing phases and elements may have used any of our builds. Put on one zero, their energies agreed within 0.13 meV per atom in nine of ten, but about one magnetic run in fifty ended in another state."}, "notes": ["The moments are spins alone, and a site's is that within a sphere whose radius is about 0.4 of its atom's shortest bond.", "A label such as Mn1 counts that element's sites, in the structure's order.", "The polarisation is averaged over about 0.1 eV.", "Moments that are too large can reverse the polarisation's sign, as they do in iron.", "In our tests r²SCAN made most magnetic metals' net moments too large, a few by over half. A weak moment can be several times too large, and even a large one may not be real.", "r²SCAN's large moments on Cr or Mn made several metals' volumes over 5% too large in our tests."], "caution": "Some of these results are doubtful; see the notes after them.", "values": {"magnetic_order": "ferrimagnetic", "kind_of_order_is_decided_in_this_method": true, "net_moment_μB_per_formula_unit": 1.77, "magnetisation_T": 0.25, "site_moments_μB": {"V": -2.07, "Cr": -2.93, "Mn1": 3.68, "Mn2": 3.36}, "spin_polarisation_at_fermi_level_percent": 42, "list_of_orders": [{"order": "the ground state's order (spins opposed in all of the Mn2–V pairs at 2.60 Å, all of the Cr–Mn1 pairs at 2.63 Å and none of the Mn1–Mn2 pairs at 3.07 Å)", "energy_meV_per_magnetic_atom": 0}, {"order": "spins opposed in all of the Cr–Mn1 pairs at 2.63 Å and none of the Mn1–Mn2 pairs at 3.07 Å (no moment on V)", "energy_meV_per_magnetic_atom": 158}, {"order": "spins opposed in all of the Mn2–V pairs at 2.60 Å, none of the Cr–Mn1 pairs at 2.63 Å and all of the Mn1–Mn2 pairs at 3.07 Å", "energy_meV_per_magnetic_atom": 283}, {"order": "Cr and Mn opposed to V (spins opposed in all of the Mn2–V pairs at 2.60 Å, none of the Cr–Mn1 pairs at 2.63 Å and none of the Mn1–Mn2 pairs at 3.07 Å)", "energy_meV_per_magnetic_atom": 609}]}, "structure": {"cell": {"a": 3.033, "c": 9.084}, "sites": [["V", "1a", 0, 0, 0], ["Cr", "2g", 0, 0, 0.3328], ["Mn", "1d", 0.5, 0.5, 0.5], ["Mn", "2h", 0.5, 0.5, 0.1623]], "relaxed_in": "r²SCAN", "starting_structure": "a calculated one from the Alexandria database"}, "ground_state": {"method": "r²SCAN", "program": "dft", "energy_above_hull_meV_per_atom": 0}, "notes_on_the_results": {"notes": ["By their coarse meshes of k-points, the list's energies can be several meV off.", "Spins are opposed in all of the Mn2–V pairs at 2.60 Å and in all of the Cr–Mn1 pairs at 2.63 Å.", "This is the lowest state found from 37 collinear starts. The list's distances and energies, per V or Cr or Mn atom, are from rougher runs with fewer k-points, on the structure relaxed from parallel spins. Some spins of a parallel start turned over by themselves, so there is no relaxed parallel state to compare with. The list leaves out further states, from +285 up."]}}